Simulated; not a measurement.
{"formula": "V2O5", "space_group": "Pmmn", "property": "a calculation that gave no result", "of": "the paramagnet's gap, local moments and mass enhancement, from its d electrons' repulsion", "method": {"name": "DFT+DMFT, starting from the crystal as relaxed in r²SCAN+rVV10", "program": "Quantum ESPRESSO 7.5", "settings": {"double_counting": "following", "bands": "pbesol", "kelvin": 600, "anion_u": true}, "in_general": "Dynamical mean-field theory solves open d shells' density–density repulsion by quantum Monte Carlo, without magnetic order, spin–orbit coupling or correlations between atoms. It starts from DFT, with a fixed U lowering anions' p levels. U is from linear response (±0.5 eV), and J 70% of the atom's. Gaps are mostly within 1 eV of measurement (Fe₂O₃'s is nearly doubled), γ within about threefold. Some Mott insulators stay metallic. This calculation starts from PBEsol's bands. In our tests its gaps on r²SCAN's and PBEsol's bands differed by up to about 0.8 eV, either way. On r²SCAN's its γ was lower in 9 of 10 metals, typically by 15%, and so further below measurement in 8. On r²SCAN's bands over a third of the high-spin oxides of Mn, Fe and Co didn't settle, and so got no values. On PBEsol's, the fluoride MnF₂'s gap is 2 to 4 eV too narrow. Quantum ESPRESSO gives the bands and U. TRIQS gives the orbitals and lattice sums, and w2dynamics the Monte Carlo, which TRIQS repeats. Our own scripts run the loop, fit the self-energy, and derive gaps, masses and γ."}, "notes": ["Its times may leave out other runs that it had begun."], "structure": {"origin_choice": 2, "cell": {"a": 3.535, "b": 11.564, "c": 4.222}, "sites": [["V", "4e", 0.25, 0.1018, 0.1118], ["O", "2a", 0.25, 0.25, 1.0064], ["O", "4e", 0.25, 0.1032, 0.4852], ["O", "4e", 0.25, 0.5687, 0.9962]], "relaxed_in": "r²SCAN+rVV10", "starting_structure": "a measured one from the Crystallography Open Database"}, "notes_on_the_results": {"notes": ["In PBEsol without spin, the d shell of V has under 0.25 states in the nearest 1.5 eV of the filled bands or of the empty ones. That is this method's cut-off, so it finds no open shell to correlate."]}, "run_times": {"this_calculation": ["Quantum ESPRESSO, PBEsol ground state with its orbital projections (14 atoms): 26 s on 16 vCPUs (Intel Xeon)."]}}